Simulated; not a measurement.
{"reaction": "Be(NMe2)2 → Be(NMe2) + NMe2", "what": "Loss of NMe2 from bis(dimethylamido)beryllium as a radical, in the gas", "ligands": {"NMe2": "dimethylamido"}, "about": "Each species is calculated as one uncharged molecule in vacuum, in its lowest form found, whatever its form in a real solid, liquid or vapour. Molecules are chosen to fill series, and some have never been made.", "series": ["Loss of NMe2 from M(NMe2)2 as a radical, in the gas", "Loss of X from BeX2 as a radical, in the gas"], "method": {"program": "The DFT code, in Gaussian basis sets, with all electrons and scalar relativity (X2C).", "structures": "Shapes, conformers and spins were searched with the learned potential OrbMol-v2. The lowest few of each spin were then relaxed in PBE0-D3(BJ), which also gave the harmonic vibrations. That used x2c-TZVPPall on C and H, and the energies' basis on other atoms.", "energies": "Single points on those structures, each with a search for lower electronic states, in x2c-TZVPPall (quadruple zeta from K on) with added diffuse functions, and with no counterpoise correction. Open shells are unrestricted, and so is a singlet where that lowers it. Each species has the spin that is lowest in ωB97M-V, which is the main method. ωB97M(2) is a double hybrid.", "CCSD(T)": "On restricted Hartree–Fock orbitals, in x2c-TZVPPall, plus MP2's change on going to x2c-QZVPPall with added diffuse functions. Hf to Hg instead have cc-pwCVTZ-PP and cc-pwCVQZ-PP, with core potentials. The valence is correlated, with any shells just under it, and the rest is frozen. It isn't extrapolated to a complete basis.", "thermal_terms": "An ideal gas at 1 bar, of rigid rotors with PBE0-D3(BJ)'s unscaled harmonic vibrations. The entropy of modes under about 100 cm⁻¹ is damped by Grimme's formula. Only one conformer counts, so entropies and free energies of floppy molecules are rough. All the methods share these terms, and the spin–orbit shift.", "charges_and_bond_orders": "Intrinsic charges and spin populations come from the DFT code's own form of intrinsic atomic orbitals, and bond orders are Wiberg–Mayer indices in similar orbitals.", "spin_orbit_coupling": "Only degenerate radicals' first-order lowering is counted, from their PBE0 orbitals, or for a free atom from the DFT code's built-in PBE atom."}, "check_against_measurements": "This reaction counts as unchecked, as the check had too few cases like it. On 36 measured main-group bond enthalpies (nearly all to H, halogens or alkyls, and none of them to Ga or In), ωB97M-V is off by a mean of 10 kJ/mol (3.1%), and passes the marks that were set beforehand.", "check_of_the_search": "Of 139 random reactions that were searched again, with 2.5 times the effort and other random starts, 0 of 263 species and 2 of 32 saddles came out over 4 kJ/mol lower. The largest fall in a barrier was 41 kJ/mol (13%). The reaction enthalpies moved by a mean of 0.1 kJ/mol (0.04%). That leaves out 1 whose repeat hadn't ended.", "products_less_reactants": {"enthalpy_at_298_K_kJ_per_mol": {"ωB97M-V": 435.5, "PBE0-D3(BJ)": 405.1, "r²SCAN-D4": 390.6, "ωB97M(2)": 423.4, "CCSD(T)": 429.7}, "agreement": "The 5 values agree on its sign. They span 45 kJ/mol, or 10% of ωB97M-V's.", "its_parts_kJ_per_mol": {"ωB97M-V electronic energy": 449.3, "spin–orbit shift": 0.0, "PBE0-D3(BJ) zero-point energy": -16.2, "heating to 298 K": 2.5}, "PBE0-D3(BJ)_entropy_at_298_K_J_per_mol_K": 187, "ωB97M-V_Gibbs_energy_at_1_bar_kJ_per_mol": {"298 K": 380, "500 K": 340, "700 K": 301}, "D3(BJ)_dispersion's_part_of_PBE0's_value_kJ_per_mol": 5.9}, "the_broken_bond_in_PBE0-D3(BJ)": {"ligand": "NMe2", "distances_Å": {"Be–N": 1.508}, "bond_order": 0.5, "relaxed_force_constant_N_per_m": 437, "ligand's_intrinsic_charge_e": -0.78, "ligand's_Bader_charge_e": -0.85, "electronic_energy_to_part_the_unrelaxed_fragments_kJ_per_mol": 419, "their_relaxation_afterwards_kJ_per_mol": {"the rest": 0, "the ligand": -1}}, "ceilings_on_the_rate": {"method": "A rough ceiling, as no path was searched: the equilibrium constant, times the rate at which the two products would rejoin if every collision of hard spheres 5 Å across did so, and at most kT/h. A barrier to rejoining, a change of spin or the need to line up makes the real rate lower, perhaps by powers of ten. It's the forward rate alone, in the high-pressure limit, so a small molecule at a reactor's pressure can be far slower, and a surface far faster. The rates aren't checked against measurements, and an error of 10 kJ/mol changes one 8-fold at 300 °C. The methods share their entropies, whose error can be tenfold too, and isn't in the spread.", "200 °C": {"log10_of_the_rate_per_s": {"ωB97M-V": -28.3, "PBE0-D3(BJ)": -24.9, "r²SCAN-D4": -23.3, "ωB97M(2)": -26.9, "CCSD(T)": -27.6}, "spread_across_methods_in_powers_of_ten": 5.0, "in_ωB97M-V": {"set_by": "the products' parting", "ΔH_kJ_per_mol": 434, "log10_of_the_prefactor_of_exp(−ΔH/RT)_per_s": 19.7}}, "300 °C": {"log10_of_the_rate_per_s": {"ωB97M-V": -19.9, "PBE0-D3(BJ)": -17.1, "r²SCAN-D4": -15.8, "ωB97M(2)": -18.8, "CCSD(T)": -19.3}, "spread_across_methods_in_powers_of_ten": 4.1, "in_ωB97M-V": {"set_by": "the products' parting", "ΔH_kJ_per_mol": 434, "log10_of_the_prefactor_of_exp(−ΔH/RT)_per_s": 19.7}}, "400 °C": {"log10_of_the_rate_per_s": {"ωB97M-V": -14.0, "PBE0-D3(BJ)": -11.6, "r²SCAN-D4": -10.5, "ωB97M(2)": -13.0, "CCSD(T)": -13.5}, "spread_across_methods_in_powers_of_ten": 3.5, "in_ωB97M-V": {"set_by": "the products' parting", "ΔH_kJ_per_mol": 433, "log10_of_the_prefactor_of_exp(−ΔH/RT)_per_s": 19.6}}}, "species": [{"species": "Be(NMe2)2", "name": "bis(dimethylamido)beryllium", "formula": "C4H12BeN2", "spin": "singlet", "starts_relaxed": {"by the learned potential": 32, "by DFT, until clearly higher": 1}, "in_PBE0-D3(BJ)": {"bonds_to_the_centre": [{"ligand": "NMe2", "count": 2, "distances_Å": {"Be–N": 1.507}, "bond_order": 0.5, "relaxed_force_constant_N_per_m": 437, "ligand's_intrinsic_charge_e": -0.78}], "angles_degrees": {"N–Be–N": [180]}, "centre's_charge_e": {"intrinsic": 1.57, "Bader": 1.69}, "dipole_moment_D": 0.0, "highest_filled_level_eV": -6.06, "orbital_gap_eV": 5.78, "zero_point_energy_kJ_per_mol": 436.4, "entropy_at_298_K_J_per_mol_K": 386, "strongest_harmonic_infrared_bands_[cm⁻¹,km/mol]": [[1223, 129], [1457, 176], [1572, 355], [2969, 441], [2999, 228]], "atoms_Å": "Be 0.000 0.000 0.000; C -1.626 1.568 1.291; N -1.257 0.270 0.787; C -2.231 -0.737 1.119; H -1.727 1.566 2.386; H -2.588 1.907 0.880; H -0.874 2.317 1.031; H -3.220 -0.501 0.700; H -2.358 -0.838 2.206; H -1.933 -1.714 0.730; C 2.521 -0.617 -0.195; N 1.257 -0.266 -0.789; C 1.334 -0.192 -2.225; H 2.880 -1.595 -0.548; H 3.303 0.118 -0.436; H 2.442 -0.669 0.893; H 0.366 0.073 -2.656; H 2.063 0.562 -2.555; H 1.642 -1.151 -2.666"}}, {"species": "Be(NMe2)", "name": "(dimethylamido)beryllium", "formula": "C2H6BeN", "spin": "doublet", "⟨S²⟩_in_ωB97M-V": 0.752, "starts_relaxed": {"by the learned potential": 16, "by DFT, until clearly higher": 1}, "in_PBE0-D3(BJ)": {"bonds_to_the_centre": [{"ligand": "NMe2", "count": 1, "distances_Å": {"Be–N": 1.5}, "bond_order": 0.45, "relaxed_force_constant_N_per_m": 444, "ligand's_intrinsic_charge_e": -0.91}], "centre's_charge_e": {"intrinsic": 0.9, "Bader": 0.86}, "centre's_intrinsic_spin_population": 0.89, "dipole_moment_D": 1.01, "highest_filled_level_eV": -5.52, "orbital_gap_eV": 4.04, "zero_point_energy_kJ_per_mol": 217.4, "entropy_at_298_K_J_per_mol_K": 295, "strongest_harmonic_infrared_bands_[cm⁻¹,km/mol]": [[1097, 85], [1379, 96], [2983, 163], [3020, 90], [3096, 46]], "atoms_Å": "Be 0.000 0.000 0.000; C 2.180 0.976 -1.016; N 0.806 0.555 -1.136; C 0.290 0.726 -2.472; H 2.837 0.404 -1.685; H 2.299 2.039 -1.270; H 2.543 0.837 0.005; H -0.751 0.401 -2.534; H 0.865 0.142 -3.204; H 0.330 1.777 -2.788"}}, {"species": "NMe2", "name": "dimethylaminyl radical", "formula": "C2H6N", "smiles": "C[N]C", "spin": "doublet", "⟨S²⟩_in_ωB97M-V": 0.754}], "run_times": ["search over shapes, conformers and spins, with the learned potential OrbMol-v2, 3 runs (9 to 19 atoms): 11 to 99 s each on 4 vCPUs (AMD EPYC).", "PBE0-D3(BJ) relaxations and vibrations, in the DFT code (19 atoms): 77 s on 8 vCPUs (AMD EPYC).", "single points in four functionals, with PBE0's charges and bond orders, in the DFT code (19 atoms): 71 s on 8 vCPUs (AMD EPYC).", "PBE0-D3(BJ) relaxations and vibrations, in the DFT code, 2 runs (9 to 10 atoms): 16 to 62 s each on 4 vCPUs (AMD EPYC).", "single points in four functionals, with PBE0's charges and bond orders, in the DFT code, 2 runs (9 to 10 atoms): 31 to 40 s each on 4 vCPUs (AMD EPYC).", "CCSD(T) in a triple-zeta basis, and MP2 in a quadruple-zeta one, in the DFT code (19 atoms): 168 s on 16 vCPUs (AMD EPYC).", "CCSD(T) in a triple-zeta basis, and MP2 in a quadruple-zeta one, in the DFT code, 2 runs (9 to 10 atoms): 28 to 50 s each on 8 vCPUs (AMD EPYC).", "PBE0-D3(BJ) single points of the two unrelaxed fragments, in the DFT code (10 atoms): 5 s on 4 vCPUs (AMD EPYC)."]}